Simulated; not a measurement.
{"formula": "Ba4InI2Br", "space_group": "P2/m", "property": "plasma frequency and Fermi velocity", "method": {"name": "r²SCAN+rVV10", "program": "The DFT code and BoltzTraP2 26.3.1", "known_error": "In our tests on 28 metals, its plasma frequencies missed the measured ones by 13% in the median and were mostly too high, most of all in the magnets Fe and FeSn, at 1.7 and 2.6 times the measured."}, "notes": ["BoltzTraP2 interpolated the bands from 180 irreducible k-points. The sums over the Fermi surface are at 300 K, without spin–orbit coupling. The plasma frequency is Drude's, unscreened. All electrons are taken to have one mean free path λ, which isn't calculated. Correlations that make electrons heavier are left out."], "values": {"plasma_frequency_eV": 1.9, "rms_fermi_velocity_1e5_m_per_s": 4.0, "resistivity_times_mean_free_path_1e-16_ohm_m2": 57.7, "lowest_plasma_frequency_eV": 1.8, "highest_plasma_frequency_eV": 2.03, "resistivity_times_mean_free_path_along_best_axis_1e-16_ohm_m2": 52.2, "resistivity_times_mean_free_path_along_worst_axis_1e-16_ohm_m2": 62.8}, "structure": {"cell": {"a": 8.472, "b": 4.765, "c": 8.864, "beta": 108.08}, "sites": [["Ba", "2m", 0.2521, 0, 0.7721], ["Ba", "2n", 0.2429, 0.5, 0.2331], ["In", "1a", 0, 0, 0], ["I", "1f", 0, 0.5, 0.5], ["I", "1g", 0.5, 0, 0.5], ["Br", "1e", 0.5, 0.5, 0]], "relaxed_in": "r²SCAN+rVV10", "starting_structure": "a calculated one from the Alexandria database"}, "ground_state": {"method": "r²SCAN+rVV10", "program": "dft", "energy_above_hull_meV_per_atom": 44, "magnetic_order": "none"}, "notes_on_the_results": {"notes": ["The plasma frequency is 2.03 eV at 6° from [101], 1.84 along b and 1.80 at 9° from [10−1], with a root mean square of 1.90. On their own k-mesh, these sums have 0.37 states per eV and atom at the Fermi level.", "The resistivity times λ is 52.2 × 10⁻¹⁶ Ω m² at 2° from [101], 59.0 along b and 62.8 at 5° from [10−1], with a harmonic mean of 57.7."]}, "run_times": {"this_property": ["r²SCAN+rVV10 single point with band energies, 3 runs (8 atoms, 140 k-points): from 20 s (bands at 72 k-points) to 30 s (bands at 320 k-points) on 16 vCPUs (Intel Xeon), summing to 74 s.", "BoltzTraP2, band interpolation and Boltzmann transport, 2 runs (8 atoms, 5 bands): 2 s (72 irreducible k-points) and 2 s (180 irreducible k-points) on 4 vCPUs (Intel Xeon).", "Together these used 20 vCPU-minutes."]}}